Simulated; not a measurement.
{"material": "amorphous Ta₈₃Hf₁₁Ti₆ oxide", "nominal_atomic_percent": {"Hf": 3.22, "O": 70.72, "Ta": 24.3, "Ti": 1.76}, "how_its_cells_were_made": "The learned potential PET-MAD-S 1.6 cooled 6 melts of about 99 atoms (starting temperature 4300 to 4400 K) at 94 to 98 K/ps, with its pressure corrected to DFT's, to 45% of their starting temperature, and then to 300 K in a few ps. VASP, in r²SCAN+rVV10 without spin, then relaxed each glass's atoms and volume at 0 K. Springs kept the hot anions from pairing. So fast a quench leaves more disorder than a real glass has, and the composition may really crystallise or unmix.", "cell": "Number 1 of 6. One cell's values scatter about the glass's.", "atoms_in_the_cell": {"Hf": 3, "O": 70, "Ta": 24, "Ti": 2}, "structure": {"method": "A learned potential's quench, last relaxed in r²SCAN+rVV10 by our DFT code.", "cubic_cell_side_angstrom": 11.184, "positions_angstrom": {"Hf": [[5.52, 8.45, 5.61], [6.51, 7.23, 9.26], [0.99, 3.77, 3.65]], "O": [[9.59, 4.85, 6.54], [8.45, 3.83, 10.57], [3.88, 1.61, 4.66], [6.28, 4.28, 0.79], [5.58, 3.11, 3.22], [3.01, 6.3, 4.02], [1.12, 4.6, 5.53], [10.08, 8.25, 0.92], [4.24, 2.49, 7.36], [0.92, 8.88, 10.5], [10.24, 0.7, 2.11], [11.0, 4.89, 11.1], [10.23, 2.06, 11.09], [2.51, 5.02, 0.58], [5.54, 8.36, 7.71], [1.46, 2.66, 11.07], [5.27, 5.59, 9.55], [7.77, 6.19, 8.12], [4.09, 3.08, 0.97], [5.55, 3.08, 9.67], [0.66, 4.05, 8.4], [3.65, 7.73, 6.09], [4.65, 10.27, 5.81], [7.77, 4.33, 4.64], [0.55, 0.91, 8.97], [9.74, 8.82, 5.99], [0.26, 9.84, 7.78], [2.65, 8.83, 8.43], [6.31, 1.31, 0.74], [9.75, 0.17, 4.74], [1.61, 6.31, 9.76], [7.11, 9.67, 4.94], [11.17, 9.5, 3.01], [9.81, 2.4, 7.76], [2.92, 4.04, 3.12], [8.37, 2.95, 2.06], [7.87, 1.45, 9.6], [6.77, 10.34, 10.8], [7.51, 8.16, 2.36], [7.86, 8.9, 8.75], [1.74, 1.9, 2.72], [4.9, 8.32, 10.08], [4.01, 10.79, 10.36], [3.15, 0.17, 7.59], [10.51, 2.86, 4.71], [3.29, 4.11, 9.62], [9.51, 10.7, 9.4], [1.12, 6.88, 7.22], [10.28, 7.74, 8.76], [0.76, 5.47, 2.68], [4.4, 6.27, 1.32], [1.24, 10.64, 5.51], [8.44, 10.91, 7.22], [6.92, 6.88, 5.65], [8.81, 5.48, 1.78], [10.83, 3.12, 2.16], [4.95, 8.07, 3.74], [4.07, 0.62, 1.99], [7.74, 1.31, 3.87], [5.71, 10.97, 8.29], [3.47, 5.21, 6.97], [5.12, 9.23, 1.42], [1.9, 7.85, 1.72], [6.34, 5.91, 2.91], [7.42, 7.14, 11.03], [1.15, 10.92, 0.88], [6.22, 4.34, 7.05], [6.45, 1.18, 6.06], [1.01, 1.96, 6.56], [1.05, 7.84, 4.92]], "Ta": [[11.0, 3.63, 6.7], [0.57, 9.06, 1.14], [2.38, 6.48, 5.85], [9.62, 4.05, 0.83], [1.35, 0.29, 7.27], [2.49, 6.12, 2.25], [9.51, 1.72, 3.45], [4.6, 0.9, 6.22], [0.07, 9.35, 4.84], [9.62, 9.22, 7.86], [0.67, 1.5, 1.19], [7.67, 5.39, 6.42], [7.05, 4.26, 2.94], [4.45, 4.72, 0.07], [3.89, 2.36, 2.78], [9.97, 1.39, 9.33], [4.59, 4.16, 8.02], [5.1, 10.89, 0.67], [6.85, 2.73, 10.86], [1.06, 7.82, 8.88], [1.43, 4.38, 10.12], [7.37, 10.78, 9.14], [4.33, 9.51, 8.83], [7.87, 0.04, 5.39]], "Ti": [[5.69, 7.62, 2.26], [8.53, 7.32, 1.21]]}}, "density": {"method": "The volume that VASP's r²SCAN+rVV10 gave after the learned potential's quench.", "known_error": "It was 4% from the measured density (root mean square) in 45 oxide glasses and dense films.", "g_per_cm3": 7.23}, "thermal_conductivity": {"method": "Calculated by the harmonic theory of Allen and Feldman, in r²SCAN+rVV10 without spin, by our plane-wave PAW DFT code. That relaxed the cell's atoms again at its volume, to 0.003 eV/Å, and found its force constants by perturbation theory, at 500 eV and Γ. They were interpolated to 4×4×4 wavevectors, with the long-ranged forces of the Born charges. A mode's diffusivity sums its couplings to the others by the heat flux, and we gave that sum's delta function a Gaussian's standard deviation of 1.1 meV, which is four spacings of the lower half of the modes. The modes have Bose–Einstein statistics, and the structure is frozen at every temperature. Anharmonicity, the long free paths of sound waves, any electrons' heat and a film's interfaces are left out.", "known_error": "It usually reads low, and it failed its check on films. For about 55 bulk oxide glasses at room temperature, it gave a median 0.8 of the measured value, and 0.65 to 1.1 for eight in ten. About a quarter of those were measured as diffusivities, which we multiplied by our own heat capacities. For 19 oxide and nitride films the median was 0.8 too, but that range was 0.5 to 1.6, and it predicted the changes between one laboratory's films no better than assuming none. In–Zn and In–Ga–Zn oxides read 0.45 to 0.75, and no oxide of Hf or Zr could be checked. Other temperatures are nearly unchecked, and the cold values can be much lower still, as Si₃N₄'s was at 100 K.", "at_300_k_w_per_m_k": 0.646, "along_x_y_and_z_at_300_k_w_per_m_k": [0.639, 0.643, 0.656], "by_temperature_w_per_m_k": {"100 K": 0.345, "150 K": 0.461, "200 K": 0.543, "250 K": 0.602, "300 K": 0.646, "400 K": 0.704, "500 K": 0.738, "600 K": 0.76}}, "dielectric_response": {"method": "Perturbation theory in r²SCAN+rVV10 by our DFT code, on a shifted 2×2×2 mesh, with the ions' part from the harmonic modes at Γ. One soft mode can dominate that part in a cell.", "known_error": "These weren't themselves checked against measurements. In 356 oxide cells both constants were a median 2% above those of a method in VASP, whose static constant erred by about 25% against measured oxides. That one was 1.6 to 1.8 times too high for five of nine films with much La or Zr, and only 0.4 to 0.6 of the four highest measured constants, those of Nb₂O₅, SrTa₂O₆, LaLuO₃ and a bismuth borate.", "electronic_dielectric_constant": 4.19, "static_dielectric_constant": 18.3, "mean_born_charges_e": {"Hf": 5.51, "O": -2.48, "Ta": 6.14, "Ti": 4.94}}, "run_times": ["r²SCAN+rVV10 relaxation, perturbation theory with a field and Allen–Feldman sums in our DFT code (99 atoms): 722 s on 16 vCPUs (AMD EPYC)."]}